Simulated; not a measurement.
{"film": "ZrSi2", "face": "ZrSi₂(021)", "precursor": "ZrCp2Cl2", "co_reactants": ["Si2H6"], "abbreviations": {"CpH": "cyclopentadiene, C5H6", "Cp": "cyclopentadienyl, C5H5"}, "about": "A calculated cycle of thermal atomic layer deposition (ALD), in growth on one face of the film itself, so it says nothing of nucleation on another material. Its values are calculated, and use a measurement only where they say so. The precursor and the process may never have been tried, and volatility wasn't calculated. * marks an adsorbed species, (g) a gas and (s) a solid. Formulas show which atoms are joined, and no multiple bonds.", "caveat": "In rev-vdW-DF2's tests of this slab with Cl, CO and an adatom, a finer k-mesh than the energies' moved an energy of adsorption by up to 0.02 eV (1.3%), a wider cell (where the site was the same) by 0.03 eV (2.3%), and more held layers by 0.10 eV (7.1%), where the percentages are of those energies' mean size. By rev-vdW-DF2's static energies this ending would take up more Si even at the film's Si-poor limit, so a lone fragment here binds to a face that would probably be partly covered.", "series": ["Thermal ALD on ZrSi₂(021) with Si2H6, in which the metal's precursor changes", "Thermal ALD on ZrSi₂(021) from ZrCp2Cl2, in which the co-reactant changes", "Thermal ALD from ZrCp2Cl2 and Si2H6, in which the film or its face changes"], "conditions": "ZrCp2Cl2 at 10 Pa for 2 s, then Si2H6 at 100 Pa for 10 s, each followed by 5 s in vacuum.", "method": {"slab": "The slab was cut from the crystal at rev-vdW-DF2's lattice (a = 3.698, b = 14.789, c = 3.674 Å), and is 8.9 Å thick, with its lowest 56% of atoms held and Si outermost. In rev-vdW-DF2 it had the lowest surface energy, by only 2.8%, of 36 endings of 9 low-index faces that aren't polar, each in its smallest cell, at chemical potentials midway between those of the film's equilibria with its two neighbouring solids.", "dft": "Plane-wave PAW DFT in our DFT code. Each adsorbed fragment and each step was calculated alone on a slab about 11 to 14 Å wide. Learned potentials proposed poses and paths, and rev-vdW-DF2 gave the structures and the adsorbates' harmonic vibrations. r²SCAN+rVV10, optB88-vdW and RPBE are single points on those. optB88-vdW is close kin to rev-vdW-DF2, so their agreement shows little. RPBE has no dispersion, and can leave a molecule unbound on those structures, which acts as a false barrier to its landing, so its kinetics means little for bulky precursors.", "network": "The steps were listed by rule: the loss of each ligand, the scissions of small fragments, chosen transfers of H and of ligands, and the ways to volatile products. A step outside that list may be faster. A metal complex or silane that any of our cycles doses is taken only in the pose in which it lands, even where a step makes it on the face. Some have a form that is lower by 0.2 to about 2 eV, so such a step can be far too slow. A larger ligand breaks down only by the one or two routes that a rough search with the learned potential PET-MAD found easiest, and takes H in one order. That choice matters: for one Ru precursor, adding other cycles' carbon fragments cut the growth 7 to 600 times, and the precursor's own deposition thousands of times.", "rates": "Harmonic transition-state theory, on the adsorbates' own modes less a saddle's lowest, with those under 50 cm⁻¹ raised to that, and ideal gases with their full entropy. There's no tunnelling, and equivalent paths count once. Diffusion and a molecule's landing in its adsorbed state are assumed to have no barrier. An atom joins or leaves a solid, with no barrier, as a bare adatom. On a flat face a lone one usually lies well above the solid, so the last ligand may leave more easily at a real step or island. A metal atom can also do so with one of the face's O, as at a kink, and in a further run with one halogen. Either can give etching, which may or may not be real. Where DFT's layers of a compound film's own elements, or of Al or Zn, gather into islands, atoms also pass straight between those and the solids, which can speed etching as well as growth, though a step's values are a lone adatom's. Other atoms first have to leave theirs.", "simulation": "Our own mean-field rate equations, with 15 sites a nm² and nothing fitted to measurements, ran from the clean face for up to 100 cycles. Residues can go on building up for thousands, so even a growth that isn't marked as still changing may later fall, or stop. By-products never return, one with a metal, Si or B but no C or H leaves no faster than its vapour pressure in that functional allows (where it isn't also a reactant, and the calculated solids and 100 Pa of O2 can make it up; RPBE's is often many powers of ten above the others', and can give false etching), and the face keeps its structure. In a cycle, residues stay on top and block the face, and a solid that their chemical potentials favour is only noted. The precursor was also run by itself, on the steps that all its cycles on this face share, and once more with its metal's carbides, nitrides, oxides and phosphides free to grow and one atomic layer of the film within reach. Any carbon of its own can also become graphite, with no barrier, in a third such run, and in no other. In those three its own O, and its N except on a nitride, are crowded as its other fragments are. No other solid has a surface of its own, so the model can miss the growth of an oxide that ends a real window. The cycles ended sooner only where they repeated exactly, or were very slow to integrate. Any others are marked as still changing if their deposit varied by over 5% plus 0.005 atoms a nm² in the last 30, unless they swing. A swing's mean can depend on the time steps. The metal and each calculated compound of the film's two elements can grow, with no barrier to nucleation or to mixing, though a bare metal atom reaches a compound only through its pure solid, and one atomic layer of the earlier film can react in each cycle, or in the whole of a reactant's run by itself. Many windows rest on that depth. Si or B that nothing takes up stays adsorbed, so its dose limits itself by assumption. Bare foreign adatoms that are under 1e-20 a site name no solid, unless the face also holds islands of them, or bare carbon chains.", "crowding": "A fragment's binding weakens as in DFT's layers of it, or of one with the same two or more atoms other than H, and steeply beyond the densest, which a small cell can make too sharp for a large ligand. Any other, and NH3, is raised by the layer's spreading pressure times its van der Waals footprint, and if it's volatile by at most its binding. Any attraction in DFT's layers is left out, unless single atoms gather into islands. A gas with a calculated vapour pressure counts as volatile above 1e-4 Pa, a sharp switch that can itself start or stop the growth. Only this cycle's own layers lend their curves, so another cycle on this face may crowd the same fragment differently. A molecule that may lie on top of the layer takes almost no room, so one that evaporates slowly can pile up past a layer. A metal complex's saddle is raised as its reactants are, and any other by the mean of its two sides. There are no hydrogen bonds between unlike species, so NH3 and H2O are hindered too much. In 5678 of our rev-vdW-DF2 calculations of a fragment or a saddle in a layer of another, made after this rule was chosen, the mean rise was 0.52 eV, and 0.80 eV by this rule, whose mean error was 0.50 eV (77% of the rises' mean size). 40% of those layers were of O, CO, Cl or F, and 75% on pure metals. A full layer can jam, since a step's products need their whole size in it, which can give a false lack of growth. Growth can be very sensitive to those sizes: making one residue 7% smaller cut one cycle's a hundredfold, and giving fragments that differ only in H their own sizes, in place of one, moved some onsets by over 200 K, in several functionals alike. The model also assumes that H crowds only H, that bare metal atoms crowd only each other, that a co-reactant's own O, N, halogen, Si, B, Al or Zn species crowd only each other (but for O beside a halide or oxide precursor), and that all the rest crowd each other. In DFT's layers those groups do crowd each other. The assumption stands in for a real layer's defects and for reactions on top of it, so the groups' amounts can add up to more than a real face holds. One further run has a single group. Where a layer was calculated in two cells, and its lone fragment binds more strongly in the wider one than in the narrower, that gain is left out, as is any smaller repulsion."}, "checks_against_measurements": ["This model missed our pass mark against published processes (70% of each outcome right, and temperatures within 50 K, better than guessing their median and 75% in order). So did an earlier version, whose cases guided its changes. It ran at its own doses, on flat faces, and is fitted to no case, but wasn't built blind to any. Growth counted, self-limited or not, at any temperature that the paper tried, unless one foreign solid stayed favoured. The figures are rev-vdW-DF2's. Its new cases are too few for a pass. Of 6 processes that grew the metal, it grew it in 3, but all of those are just old cases with one more dose. In 6 that grew an oxide or a nitride, it grew no metal, but nothing else either. For 7 precursors, its temperatures of decomposition were a mean 219 K from the published ones (42% of the absolute temperature; +162 K with its sign), or 120 K (23%; +40 K) if their carbon can become graphite, against 85 K for guessing their median. Many of the published ones are only upper bounds, and one is disputed. On the old cases, which are no test of the changes, it grew the metal in 19 of the 24 that did (RPBE in 4, and rev-vdW-DF2 in 2 if every adsorbate crowds every other), and wrongly in 3 of the 11 that didn't. It was off by 78 K (16%; +58 K) in 18 lowest reported temperatures of growth, against 47 K for guessing, and by 267 K (50%; +255 K) in 8 of decomposition, or 126 K (24%; +37 K) with graphite, against 86 K. Temperatures outside 50 to 650 °C count as those ends, and without graphite 9 of the 15 precursors didn't decompose below 650 °C. Most of the processes that grew the metal burn the ligands of Ru, Rh or Ir, and none confirms the model's growth from a chloride, or of a silicide or an aluminide.", "The model also missed our pass mark on published processes for Co, Cu, Ni, Pt, W and four nitrides, with no silicide or aluminide among them. They were listed beforehand, but the model was then changed after runs on closely related cycles, and a few weren't calculated. In rev-vdW-DF2 it grew the metal in 13 of 15 that did (7 if every adsorbate crowds every other, and 4 in RPBE), though two of those were only a Cu precursor's own decomposition. The count stayed at 13 until more of nitrogen's steps were added, which made it 14, but that came after these results had been seen, so the gain is no test. It grew the metal in just 2 of 12 more that had been set aside as poorer tests. It grew a conducting nitride in 2 of 10 that did, and only from 450 °C. Of 28 that gave an oxide, another nitride or nothing, it wrongly grew the conductor in 11 (4 with that crowding), and nothing in 14. With O₂ or O₃ as the only co-reactant, all 12 processes of Co, Cu, Ni and W really gave oxides, but it gave the metal in 7. It was off by a mean 122 K (23% of the absolute temperature; +89 K with its sign) in 11 lowest reported temperatures of growth, most of all on the nitrides, against 79 K for guessing their median. In 11 temperatures of decomposition, many only bounds and none on Cu or Ni, it was off by 264 K (51%; +264 K), or 135 K (26%; +84 K) with graphite, against 66 K. Those figures count as 650 °C the 2 that didn't grow below that, and the 7 that didn't decompose (1 with graphite).", "Against the tabulated enthalpies of 26 whole reactions of 12 precursors (halides, carbonyls and RuO₄), for each molecule of precursor, the mean absolute error was 1.57 eV (47% of the mean size) in rev-vdW-DF2, 1.59 (47%) in r²SCAN+rVV10, 1.94 (57%) in optB88-vdW and 1.76 (52%) in RPBE. Every one was too far uphill in every method, so the methods' spread doesn't show this error. VASP repeated three of them in all but RPBE, and was a further 0.05 to 0.36 eV uphill (2% to 13% of the error). In rev-vdW-DF2, 93 differences between them of over 0.3 eV (5.1 on average) were 15% off, and 95% had the right sign. So rev-vdW-DF2 missed our pass mark (0.5 eV and 15%). For 3 that burn two precursors' ligands, the mean absolute error was 5.53 eV (8.9% of the mean size) in rev-vdW-DF2, 4.46 (7.1%) in r²SCAN+rVV10, 5.67 (9.1%) in optB88-vdW and 4.88 (7.8%) in RPBE. So rev-vdW-DF2 missed our pass mark (the same).", "Against 15 barriers of small molecules on Ru, Rh, Ir and NiAl, derived from measurements (three are those of functionals that match molecular beams, one of them RPBE), the mean absolute error was 0.41 eV (46% of the mean size) in rev-vdW-DF2, 0.50 (55%) in r²SCAN+rVV10, 0.35 (39%) in optB88-vdW and 0.16 (18%) in RPBE. On average rev-vdW-DF2 put the 7 from the gas 0.56 eV (77%) too low, the 5 splittings on the surface 0.29 eV (31%) too low and the 3 recombinations 0.28 eV (22%) too high. In rev-vdW-DF2, 29 differences between them of over 0.2 eV (0.87 on average) were 58% off, and 86% had the right sign. So rev-vdW-DF2 missed our pass mark (0.2 eV and 25%, with differences under 50% off and 85% right in sign). RPBE met it. Trends between faces are barely tested. No measured case had a halogen, a precursor or a large ligand, or was on Mo or a silicide.", "Against 9 binding energies of H, O and small molecules on Ru, Rh and Ir, derived from measurements, the mean absolute error was 0.33 eV (29% of the mean size) in rev-vdW-DF2, 0.49 (43%) in r²SCAN+rVV10, 0.33 (29%) in optB88-vdW and 0.29 (25%) in RPBE. In rev-vdW-DF2, all of them were too strong. RPBE's error is mostly that of NH₃ and two alkanes, which it binds too weakly or not at all. In rev-vdW-DF2, 7 differences between them of over 0.2 eV (0.61 on average) were 25% off, and 100% had the right sign. So rev-vdW-DF2 missed our pass mark (0.2 eV and 25%, with differences under 50% off and 85% right in sign). Trends between faces are barely tested. No measured case had a halogen, a precursor or a large ligand, or was on Mo or a compound."], "this_network": {"fragments": 83, "steps": {"with a saddle": 114, "with no saddle on their lowest proposed path": 1, "with an estimated top": 2, "dropped, since a fragment of theirs falls apart by itself": 1}, "layers": 14}, "how_steps_are_given": "Each functional's list is the reaction energy and the barrier (electronic, in eV), and log10 of the rate constant per second at 200, 300 and 400 °C. All are for the bare face, and count from reactants that lie apart, so crowding changes them. A rate is the constant times each reactant's coverage, and a landing's is for one site at its dose's pressure. The bonds and the prefactor are rev-vdW-DF2's, and the prefactor goes with the electronic barrier at 300 °C. The lists of fastest steps rank only scissions, chosen transfers and desorption, and not additions or most other reverse steps, which may be faster.", "cycle": {"simulation": "rev-vdW-DF2's at 400 °C", "outcome": "no growth of ZrSi2, with solid SiC favoured", "route": "A closed route for one unit of film, which doesn't run at any useful rate. It's pieced together from the commonest steps in any of that simulation's cycles, with a preference for taking up a co-reactant and for ordinary by-products.", "net": {"reaction": "ZrCp2Cl2(g) + Si2H6(g) → ZrSi2(s) + 2 CpH(g) + H2(g) + 2 HCl(g)", "electronic energy, and free energy at 200, 300 and 400 °C with each gas at 1 bar, in eV": {"rev-vdW-DF2": [2.91, 1.03, 0.65, 0.28], "r²SCAN+rVV10": [3.36, 1.48, 1.1, 0.73], "optB88-vdW": [3.38, 1.51, 1.13, 0.75], "RPBE": [2.71, 0.83, 0.45, 0.08]}, "agreement": "The functionals agree on the sign at 300 °C, where they differ by up to 0.68 eV, or 82% of its mean size."}, "doses": [{"dose": "ZrCp2Cl2", "sum": "ZrCp2Cl2(g) + 4 CHCC* + 2 Si* → ZrSi2(s) + 2 CpH(g) + 4 CCC* + 2 HCl(g)", "steps": [{"step": "ZrCp2Cl2(g) → ZrCp2Cl2*", "rev-vdW-DF2": [-1.1, 0.0, 3.7, 3.6, 3.6], "r²SCAN+rVV10": [-1.09, 0.0, 3.7, 3.6, 3.6], "optB88-vdW": [-1.2, 0.0, 3.7, 3.6, 3.6], "RPBE": [-10.2, -8.6, -7.4]}, {"step": "ZrCp2Cl2* → ZrCp2Cl* + Cl*", "note": "Its top is the highest of several saddles.", "rev-vdW-DF2": [-0.37, 0.3, 9.5, 10.0, 10.4], "r²SCAN+rVV10": [-0.43, 0.34, 9.1, 9.7, 10.2], "optB88-vdW": [-0.28, 0.33, 9.2, 9.8, 10.2], "RPBE": [-0.51, 0.45, 7.9, 8.7, 9.3], "bonds_at_the_saddle": "Zr–Cl 3.29 Å", "log10_prefactor": 12.7}, {"step": "ZrCp2Cl* → ZrCpCl* + (Cp)*", "note": "Its top is the highest of several saddles.", "rev-vdW-DF2": [-0.49, 1.05, 2.8, 4.7, 6.0], "r²SCAN+rVV10": [-0.52, 1.15, 1.8, 3.9, 5.3], "optB88-vdW": [-0.36, 1.05, 2.8, 4.7, 6.0], "RPBE": [-0.22, 1.17, 1.5, 3.6, 5.1], "bonds_at_the_saddle": "Zr–C 2.97 Å", "log10_prefactor": 14.0}, {"step": "ZrCpCl* → ZrCl* + (Cp)*", "note": "Its top is the highest of several saddles.", "rev-vdW-DF2": [1.06, 1.75, -4.3, -1.1, 1.1], "r²SCAN+rVV10": [1.1, 1.87, -5.6, -2.2, 0.2], "optB88-vdW": [1.05, 1.71, -3.9, -0.8, 1.4], "RPBE": [1.04, 1.67, -3.5, -0.4, 1.7], "bonds_at_the_saddle": "Zr–C 2.59 Å", "log10_prefactor": 14.3}, {"step": "CHCC* → CCC* + H*", "times": "4", "rev-vdW-DF2": [0.41, 1.41, -0.7, 1.7, 3.4], "r²SCAN+rVV10": [0.39, 1.49, -1.5, 1.1, 2.9], "optB88-vdW": [0.4, 1.45, -1.1, 1.4, 3.2], "RPBE": [0.48, 1.47, -1.3, 1.2, 3.0], "bonds_at_the_saddle": "C–H 1.51 Å", "log10_prefactor": 14.1}, {"step": "(Cp)* + H* → CpH*", "times": "2", "rev-vdW-DF2": [0.04, 1.05, 2.2, 4.1, 5.4], "r²SCAN+rVV10": [0.0, 1.12, 1.5, 3.5, 4.9], "optB88-vdW": [0.07, 1.1, 1.7, 3.7, 5.0], "RPBE": [0.11, 1.02, 2.6, 4.4, 5.6], "bonds_at_the_saddle": "C–H 1.41 Å", "log10_prefactor": 13.3}, {"step": "CpH* → CpH(g)", "times": "2", "rev-vdW-DF2": [1.49, 1.49, 2.8, 5.4, 7.3], "r²SCAN+rVV10": [1.72, 1.72, 0.3, 3.4, 5.5], "optB88-vdW": [1.44, 1.44, 3.3, 5.8, 7.6], "RPBE": [0.26, 0.26, 13.0, 13.1, 13.1], "log10_prefactor": 18.5}, {"step": "ZrCl* → Zr* + Cl*", "rev-vdW-DF2": [0.65, 1.32, -1.9, 0.5, 2.3], "r²SCAN+rVV10": [0.66, 1.5, -3.7, -1.0, 1.0], "optB88-vdW": [0.72, 1.37, -2.4, 0.1, 1.9], "RPBE": [0.89, 1.64, -5.3, -2.2, -0.1], "bonds_at_the_saddle": "Zr–Cl 3.28 Å", "log10_prefactor": 12.2}, {"step": "Cl* + H* → HCl*", "times": "2", "rev-vdW-DF2": [2.0, 2.05, -7.4, -3.5, -0.8], "r²SCAN+rVV10": [2.19, 2.24, -9.5, -5.3, -2.3], "optB88-vdW": [1.99, 2.03, -7.3, -3.4, -0.7], "RPBE": [1.85, 1.85, -5.8, -2.2, 0.3], "bonds_at_the_saddle": "Cl–H 1.30 Å", "log10_prefactor": 14.5}, {"step": "HCl* → HCl(g)", "times": "2", "rev-vdW-DF2": [0.23, 0.23, 12.6, 12.9, 13.1], "r²SCAN+rVV10": [0.24, 0.24, 12.5, 12.8, 13.0], "optB88-vdW": [0.25, 0.25, 12.5, 12.8, 13.0], "RPBE": [-0.18, 0.0, 13.0, 13.1, 13.1], "log10_prefactor": 15.0}, {"step": "Zr* → Zr(s)", "reaction_energy_eV": {"rev-vdW-DF2": 0.42, "r²SCAN+rVV10": 0.54, "optB88-vdW": 0.37, "RPBE": 0.44}}, {"step": "1/2 Zr(s) + Si* → 1/2 ZrSi2(s)", "times": "2", "reaction_energy_eV": {"rev-vdW-DF2": -0.78, "r²SCAN+rVV10": -0.8, "optB88-vdW": -0.73, "RPBE": -0.72}}]}, {"dose": "Si2H6", "sum": "Si2H6(g) + 4 CCC* → 4 CHCC* + H2(g) + 2 Si*", "steps": [{"step": "Si2H6(g) → Si2H6*", "rev-vdW-DF2": [-0.55, 0.0, 5.0, 5.0, 4.9], "r²SCAN+rVV10": [-0.53, 0.0, 5.0, 5.0, 4.9], "optB88-vdW": [-0.52, 0.0, 5.0, 5.0, 4.9], "RPBE": [0.39, 0.39, -2.9, -2.0, -1.3]}, {"step": "Si2H6* → SiH3SiH2* + H*", "rev-vdW-DF2": [-1.4, 0.08, 12.1, 12.2, 12.2], "r²SCAN+rVV10": [-1.55, 0.1, 12.0, 12.0, 12.1], "optB88-vdW": [-1.3, 0.16, 11.3, 11.5, 11.6], "RPBE": [-1.33, 0.08, 12.1, 12.2, 12.2], "bonds_at_the_saddle": "Si–H 1.78 Å", "log10_prefactor": 12.9}, {"step": "SiH3SiH2* → SiH2* + SiH3*", "rev-vdW-DF2": [-0.72, 0.48, 7.9, 8.7, 9.3], "r²SCAN+rVV10": [-0.89, 0.5, 7.7, 8.6, 9.2], "optB88-vdW": [-0.66, 0.54, 7.3, 8.3, 9.0], "RPBE": [-0.7, 0.51, 7.6, 8.5, 9.2], "bonds_at_the_saddle": "Si–Si 2.69 Å", "log10_prefactor": 13.0}, {"step": "SiH3* → SiH2* + H*", "rev-vdW-DF2": [-0.27, 0.48, 8.3, 9.1, 9.6], "r²SCAN+rVV10": [-0.37, 0.5, 8.2, 9.0, 9.5], "optB88-vdW": [-0.17, 0.59, 7.2, 8.2, 8.8], "RPBE": [-0.21, 0.56, 7.5, 8.4, 9.1], "bonds_at_the_saddle": "Si–H 2.18 Å", "log10_prefactor": 13.3}, {"step": "SiH2* → SiH* + H*", "times": "2", "rev-vdW-DF2": [-0.47, 0.27, 10.9, 11.3, 11.6], "r²SCAN+rVV10": [-0.57, 0.28, 10.8, 11.3, 11.6], "optB88-vdW": [-0.46, 0.3, 10.6, 11.1, 11.4], "RPBE": [-0.48, 0.26, 11.0, 11.4, 11.7], "bonds_at_the_saddle": "Si–H 2.05 Å", "log10_prefactor": 13.7}, {"step": "SiH* → Si* + H*", "times": "2", "rev-vdW-DF2": [-0.23, 0.49, 8.5, 9.3, 9.8], "r²SCAN+rVV10": [-0.21, 0.64, 6.9, 7.9, 8.7], "optB88-vdW": [-0.22, 0.51, 8.2, 9.1, 9.7], "RPBE": [-0.18, 0.52, 8.1, 8.9, 9.6], "bonds_at_the_saddle": "Si–H 2.09 Å", "log10_prefactor": 13.6}, {"step": "CCC* + H* → CHCC*", "times": "4", "rev-vdW-DF2": [-0.41, 1.0, 2.8, 4.6, 5.9], "r²SCAN+rVV10": [-0.39, 1.1, 1.7, 3.7, 5.1], "optB88-vdW": [-0.4, 1.05, 2.2, 4.1, 5.5], "RPBE": [-0.48, 0.99, 2.8, 4.6, 5.9], "bonds_at_the_saddle": "C–H 1.51 Å", "log10_prefactor": 13.4}, {"step": "2 H* → H2*", "rev-vdW-DF2": [0.97, 1.3, 0.1, 2.5, 4.1], "r²SCAN+rVV10": [1.15, 1.46, -1.6, 1.0, 2.9], "optB88-vdW": [0.96, 1.33, -0.2, 2.1, 3.8], "RPBE": [0.93, 1.29, 0.2, 2.5, 4.1], "bonds_at_the_saddle": "H–H 1.20 Å", "log10_prefactor": 13.8}, {"step": "H2* → H2(g)", "rev-vdW-DF2": [0.14, 0.14, 13.0, 13.1, 13.1], "r²SCAN+rVV10": [0.17, 0.17, 13.0, 13.1, 13.1], "optB88-vdW": [0.11, 0.11, 13.0, 13.1, 13.1], "RPBE": [-0.06, 0.0, 13.0, 13.1, 13.1], "log10_prefactor": 14.3}]}]}, "competing_reactions": {"fastest_steps_of_each_reactant_and_ligand": {"ZrCp2Cl2*": [{"step": "ZrCp2Cl2* → ZrCp2Cl* + Cl*", "values": "as above"}, {"step": "ZrCp2Cl2* → ZrCp2Cl2(g)", "rev-vdW-DF2": [1.1, 1.1, 7.1, 9.0, 10.2], "r²SCAN+rVV10": [1.09, 1.09, 7.1, 9.0, 10.3], "optB88-vdW": [1.2, 1.2, 6.0, 8.0, 9.4], "RPBE": [0.0, 13.0, 13.1, 13.1], "log10_prefactor": 18.6}, {"step": "ZrCp2Cl2* + Si* → ZrCp2Cl* + SiCl*", "rev-vdW-DF2": [0.03, 4.3, 5.7, 6.7], "r²SCAN+rVV10": [0.0, 0.72, 4.7, 6.1, 7.0], "optB88-vdW": [0.16, 0.79, 4.0, 5.4, 6.5], "RPBE": [-0.36, 0.5, 7.0, 8.0, 8.7], "bonds_at_the_saddle": "Zr–Cl 3.06 Å, Cl–Si 2.27 Å", "log10_prefactor": 12.4}], "Si2H6*": [{"step": "Si2H6* → SiH3SiH2* + H*", "values": "as above"}, {"step": "Si2H6* → Si2H6(g)", "rev-vdW-DF2": [0.55, 0.55, 10.9, 11.8, 12.4], "r²SCAN+rVV10": [0.53, 0.53, 11.0, 11.9, 12.5], "optB88-vdW": [0.52, 0.52, 11.2, 12.0, 12.5], "RPBE": [-0.39, 0.0, 13.0, 13.1, 13.1], "log10_prefactor": 16.6}, {"step": "Si2H6* → 2 SiH3*", "note": "Its top is the highest of several saddles.", "rev-vdW-DF2": [-1.85, 0.13, 11.3, 11.5, 11.7], "r²SCAN+rVV10": [-2.07, 0.12, 11.4, 11.6, 11.7], "optB88-vdW": [-1.8, 0.1, 11.5, 11.7, 11.9], "RPBE": [-1.82, 0.01, 12.5, 12.5, 12.5], "bonds_at_the_saddle": "Si–Si 2.37 Å", "log10_prefactor": 12.6}], "(Cp)*": [{"step": "(Cp)* → cyclo[CCHCHCHCH]* + H*", "rev-vdW-DF2": [-0.56, 1.07, 3.6, 5.3, 6.5], "r²SCAN+rVV10": [-0.57, 1.17, 2.5, 4.4, 5.7], "optB88-vdW": [-0.52, 1.09, 3.3, 5.1, 6.3], "RPBE": [-0.41, 0.96, 4.7, 6.2, 7.3], "bonds_at_the_saddle": "C–H 1.67 Å", "log10_prefactor": 14.7}]}, "the_precursor_alone": {"about": "One dose and purge of the precursor on the clean face at 400 °C, in rev-vdW-DF2's simulation.", "gases_given_off_less_taken_up_per_nm2": {"H2(g)": 4.4, "ZrCp2Cl2(g)": -1.6, "ZrCl4(g)": 0.77}, "left_on_each_nm2": {"Si*": 5.0, "CCC*": 2.1, "CHCC*": 0.54, "Zr(cyclo[CCHCHCHCH])(Cp)*": 0.44, "Zr(cyclo[CCHCHCHCH])*": 0.31, "cyclo[CCCHCHCH]*": 0.17}, "one_of_its_routes": "ZrCp2Cl2(g) → 1/2 Zr(cyclo[CCHCHCHCH])(Cp)* + 1/2 ZrCl4(g) + cyclo[CCCHCHCH]* + 5/4 H2(g)", "steps": [{"step": "ZrCp2Cl2(g) → ZrCp2Cl2*", "values": "as above"}, {"step": "ZrCp2Cl2* → ZrCp2Cl* + Cl*", "values": "as above"}, {"step": "ZrCp2Cl* → ZrCp2* + Cl*", "rev-vdW-DF2": [-0.44, 0.71, 5.2, 6.5, 7.5], "r²SCAN+rVV10": [-0.53, 4.7, 6.1, 7.1], "optB88-vdW": [-0.32, 0.73, 5.0, 6.3, 7.3], "RPBE": [-0.3, 0.81, 4.2, 5.7, 6.8], "bonds_at_the_saddle": "Zr–Cl 3.22 Å", "log10_prefactor": 12.8}, {"step": "ZrCp2* → Zr(cyclo[CCHCHCHCH])(Cp)* + H*", "rev-vdW-DF2": [-1.19, 0.47, 9.4, 10.1, 10.5], "r²SCAN+rVV10": [-1.29, 0.5, 9.1, 9.8, 10.3], "optB88-vdW": [-1.15, 0.48, 9.3, 9.9, 10.4], "RPBE": [-0.99, 0.52, 8.9, 9.6, 10.2], "bonds_at_the_saddle": "C–H 1.89 Å", "log10_prefactor": 14.2}, {"step": "Zr(cyclo[CCHCHCHCH])(Cp)* → Zr(Cp)* + cyclo[CCHCHCHCH]*", "times": "1/2", "rev-vdW-DF2": [0.41, 1.82, -5.8, -2.5, -0.1], "r²SCAN+rVV10": [0.53, 1.96, -7.3, -3.7, -1.1], "optB88-vdW": [0.47, 1.82, -5.8, -2.5, -0.1], "RPBE": [0.42, 1.8, -5.6, -2.3, 0.0], "bonds_at_the_saddle": "Zr–C 3.09 Å", "log10_prefactor": 13.5}, {"step": "Zr(Cp)* + Cl* → ZrCpCl*", "times": "1/2", "rev-vdW-DF2": [0.16, 0.84, 3.7, 5.3, 6.4], "r²SCAN+rVV10": [0.2, 0.9, 3.1, 4.8, 5.9], "optB88-vdW": [0.13, 0.8, 4.2, 5.7, 6.7], "RPBE": [0.24, 0.7, 5.2, 6.5, 7.4], "bonds_at_the_saddle": "Zr–Cl 3.35 Å", "log10_prefactor": 12.7}, {"step": "ZrCpCl* → ZrCl* + (Cp)*", "times": "1/2", "values": "as above"}, {"step": "(Cp)* → cyclo[CCHCHCHCH]* + H*", "times": "1/2", "values": "as above"}, {"step": "cyclo[CCHCHCHCH]* → cyclo[CCCHCHCH]* + H*", "rev-vdW-DF2": [-0.29, 0.83, 6.5, 7.7, 8.6], "r²SCAN+rVV10": [-0.38, 0.84, 6.4, 7.7, 8.5], "optB88-vdW": [-0.27, 0.92, 5.5, 6.9, 7.9], "RPBE": [-0.27, 0.87, 6.1, 7.4, 8.3], "bonds_at_the_saddle": "C–H 1.52 Å", "log10_prefactor": 15.0}, {"step": "ZrCl* + Cl* → ZrCl2*", "times": "1/2", "rev-vdW-DF2": [-0.06, 0.8, 4.3, 5.8, 6.8], "r²SCAN+rVV10": [-0.02, 0.86, 3.7, 5.2, 6.4], "optB88-vdW": [-0.09, 4.8, 6.1, 7.2], "RPBE": [-0.01, 0.59, 6.5, 7.6, 8.4], "bonds_at_the_saddle": "Zr–Cl 3.57 Å", "log10_prefactor": 12.8}, {"step": "ZrCl2* + Cl* → ZrCl3*", "times": "1/2", "rev-vdW-DF2": [0.0, 0.9, 3.4, 5.0, 6.2], "r²SCAN+rVV10": [0.05, 1.07, 1.5, 3.5, 4.9], "optB88-vdW": [-0.07, 0.87, 3.6, 5.2, 6.4], "RPBE": [0.04, 0.98, 2.5, 4.3, 5.6], "bonds_at_the_saddle": "Zr–Cl 3.36 Å", "log10_prefactor": 12.9}, {"step": "ZrCl3* + Cl* → ZrCl4*", "times": "1/2", "rev-vdW-DF2": [0.67, 0.88, 3.5, 5.2, 6.3], "r²SCAN+rVV10": [0.8, 0.85, 3.9, 5.5, 6.6], "optB88-vdW": [0.62, 0.77, 4.7, 6.1, 7.1], "RPBE": [0.74, 0.74, 4.6, 6.1, 7.1], "bonds_at_the_saddle": "Zr–Cl 3.19 Å", "log10_prefactor": 12.9}, {"step": "ZrCl4* → ZrCl4(g)", "times": "1/2", "rev-vdW-DF2": [1.64, 1.64, 0.9, 3.8, 5.8], "r²SCAN+rVV10": [1.64, 1.64, 1.0, 3.8, 5.8], "optB88-vdW": [1.61, 1.61, 1.2, 4.0, 6.0], "RPBE": [-0.02, 0.0, 13.0, 13.1, 13.1], "log10_prefactor": 18.2}, {"step": "2 H* → H2*", "times": "5/4", "values": "as above"}, {"step": "H2* → H2(g)", "times": "5/4", "values": "as above"}]}, "by_thermodynamics": {"about": "Each reactant's most favourable overall reaction by itself or with the film, whatever its rate, among the calculated solids and this network's gases, by rev-vdW-DF2's free energy at 300 °C.", "ZrCp2Cl2": {"reaction": "21/2 ZrSi2(s) + ZrCp2Cl2(g) → 11 ZrSi(s) + 10 SiC(s) + 1/2 ZrCl4(g) + 5 H2(g)", "electronic energy, and free energy at 200, 300 and 400 °C with each gas at 1 bar, in eV": {"rev-vdW-DF2": [-4.36, -7.23, -7.6, -7.96], "r²SCAN+rVV10": [-5.85, -8.72, -9.09, -9.45], "optB88-vdW": [-5.26, -8.13, -8.5, -8.87], "RPBE": [-2.03, -4.9, -5.27, -5.64]}, "agreement": "The functionals agree on the sign at 300 °C, where they differ by up to 3.82 eV, or 50% of its mean size."}, "Si2H6": {"reaction": "Si2H6(g) → 2 Si(s) + 3 H2(g)", "electronic energy, and free energy at 200, 300 and 400 °C with each gas at 1 bar, in eV": {"rev-vdW-DF2": [-0.58, -1.56, -1.74, -1.92], "r²SCAN+rVV10": [-0.48, -1.46, -1.64, -1.82], "optB88-vdW": [-0.52, -1.49, -1.67, -1.86], "RPBE": [-0.12, -1.1, -1.28, -1.46]}, "agreement": "The functionals agree on the sign at 300 °C, where they differ by up to 0.46 eV, or 29% of its mean size."}}, "decomposition_in_the_gas": {"method": "Single points in Gaussian bases in our DFT code, on PBE0-D3(BJ) structures, for the single steps that a search with the learned potential OrbMol-v2 found likeliest. Saddles have transition-state theory's rates, and bonds that break without one a ceiling, from rejoining at every collision. The rates are for 10 Pa of the vapour in 100 Pa of N2, and are forward ones alone, so less is lost where the products rejoin. Surfaces, chains and routes of several steps aren't counted, and can be far faster. Against 5 measured rates of silanes' and aluminium alkyls' eliminations at high pressure, the rates were off by a mean factor of 18.1 in ωB97M-V, 19.8 in PBE0-D3(BJ) and 86.0 in r²SCAN-D4. As free-energy barriers, in ωB97M-V, 8 differences between them of over 0.2 eV (0.68 on average) were 29% off, and 100% had the right sign. So ωB97M-V missed our pass mark (tenfold, with differences under 50% off and 85% right in sign). No transition metal's rate was checked, nor the slowing at low pressure. These rates aren't in the simulation.", "ZrCp2Cl2": {"fastest_at_400_°C": "ZrCp2Cl2 → ZrCpCl2 + Cp", "log10 of a ceiling on the calculated channels' forward rate per second at 200, 300 and 400 °C": {"ωB97M-V": [-19.7, -12.6, -7.7], "PBE0-D3(BJ)": [-18.7, -11.8, -7.0], "r²SCAN-D4": [-17.4, -10.7, -6.1], "ωB97M(2)": [-21.2, -13.9, -8.8]}}, "Si2H6": {"fastest_at_400_°C": "Si2H6 → SiH4 + SiH2", "doubts": ["Some of these results are doubtful; see the notes after them."], "log10 of the calculated channels' forward rate per second at 200, 300 and 400 °C": {"ωB97M-V": [-7.6, -3.8, -1.2], "PBE0-D3(BJ)": [-9.8, -5.4, -2.5], "r²SCAN-D4": [-9.9, -5.5, -2.6], "ωB97M(2)": [-8.0, -4.1, -1.5], "CCSD(T)": [-8.0, -4.1, -1.5]}, "notes_on_the_results": {"doubts": ["This molecule is one of the check's. At 327 °C and high pressure, ωB97M-V's rate for single molecules is 25 times too fast."]}}}}, "simulated_growth": {"about": "Simulated every 25 °C. Growth is the metal's atoms a nm² in the last cycle, and counts from 0.15. It's unlimited, as in chemical vapour deposition, if it's over 30 or if a dose of the precursor by itself still deposits over a quarter as much after 200 to 1,900 s of it, on the shared steps, which lack any traps or routes that this cycle's add. That deposit may then still be changing, by tenfold or more. What one reactant deposits otherwise is named at about that share, and etching is a net loss of the metal. Such rates assume an endless supply of gas. Self-limited growth needn't be saturated, since the cycle may clear the residues that stop a reactant by itself. A window is where growth is self-limited, the metal's share of the deposit is within 9 at.% of the film's, the precursor doesn't go on depositing with its residues, and no foreign solid is named. One is named only if it's favoured at the end of every dose (in unlimited growth, of the precursor's), among the elements and the incomplete set of compounds, nearly all binary, that were calculated. The face also has to hold over one atom a nm² of each of its foreign elements, even if only in whole ligands, so a solid may be favoured within a window too. Of several, the one that gains most for each of its atoms is named, though another may be more stable. All four functionals put every checked deposition from a halide, a carbonyl or RuO4 too far uphill, by about half of its enthalpy's mean size, so a lack of growth, or etching, may be false even where they agree.", "doubt": "The precursor's carbon has no sink in the model's main runs, so any that stays shuts the face, and limits the growth by assumption. A lack of deposition by the precursor alone, or a window's upper end, is therefore no sign that it's stable. In the other limit, if its carbon can also become graphite with no barrier, which may be too easy, the precursor alone first goes on depositing at 400 °C in rev-vdW-DF2. Only bare C atoms and chains become graphite, so any other fragments can jam the face, and delay that by over 100 K.", "rev-vdW-DF2": {"outcomes": {"50 to 650 °C": "no growth of ZrSi2, with solid SiC favoured"}, "°C": [100, 150, 200, 250, 300, 350, 400], "Zr in a cycle": [0, 0, 0, 0, 0, 0, 0], "Si in a cycle": [0, 0, 0, 0, 0, 0, 0], "Zr from the precursor alone, with no sink for its carbon": [0, 0, 0, 0, 0, 0, 0], "Zr from the precursor alone, if its residues can form solids, and its carbon graphite, with no barrier": [0, 0, 0, 0, 0, 0.028, 0.3], "C left in broken ligands by its first dose": [4.8, 4.8, 4.9, 4.9, 5.0, 6.5, 13], "at_400_°C_where_the_cycles_give_no_growth": {"left_on_each_nm2": {"Si*": 16, "CCC*": 5.3}, "most_limiting_step": "The face is still slowly filling with C, of which the doses remove less than they bring."}}, "r²SCAN+rVV10": {"outcomes": {"50 to 75 °C": "no growth of ZrSi2", "100 to 650 °C": "no growth of ZrSi2, with solid SiC favoured"}, "°C": [100, 150, 200, 250, 300, 350, 400], "Zr in a cycle": [0, 0, 0, 0, 0, 0, 0], "Si in a cycle": [0, 0, 0, 0, 0, 0, 0], "Zr from the precursor alone, with no sink for its carbon": [0, 0, 0, 0, 0, 0, 0], "Zr from the precursor alone, if its residues can form solids, and its carbon graphite, with no barrier": [0, 0, 0, 0, 0, 0, 0.027], "C left in broken ligands by its first dose": [4.7, 4.8, 4.8, 4.8, 4.9, 4.9, 6.5], "at_400_°C_where_the_cycles_give_no_growth": {"left_on_each_nm2": {"Si*": 16, "CCC*": 5.0, "C*": 0.18, "CHCC*": 0.11}, "most_limiting_step": "The face is still slowly filling with C, of which the doses remove less than they bring."}}, "optB88-vdW": {"outcomes": {"50 to 375 °C": "no growth of ZrSi2, with solid SiC favoured", "400 to 425 °C": "no growth of ZrSi2, with solid C favoured", "450 to 650 °C": "no growth of ZrSi2, with solid SiC favoured"}, "°C": [100, 150, 200, 250, 300, 350, 400], "Zr in a cycle": [0, 0, 0, 0, 0, 0, 0], "Si in a cycle": [0, 0, 0, 0, 0, 0, 0], "Zr from the precursor alone, with no sink for its carbon": [0, 0, 0, 0, 0, 0, 0], "Zr from the precursor alone, if its residues can form solids, and its carbon graphite, with no barrier": [0, 0, 0, 0, 0, 0.01, 0.35], "C left in broken ligands by its first dose": [4.8, 4.8, 4.8, 4.8, 5.0, 7.2, 12], "at_400_°C_where_the_cycles_give_no_growth": {"left_on_each_nm2": {"Si*": 16, "CCC*": 4.2, "Zr(cyclo[CCHCHCHCH])(Cp)*": 0.38, "cyclo[CCCHCHCH]*": 0.061}, "most_limiting_step": "Zr(cyclo[CCHCHCHCH])* → Zr* + cyclo[CCHCHCHCH]*, in the dose and purge of Si2H6. Its barrier on the bare face is 2.29 eV. Made ten times faster both ways, it raises the growth a few cycles later from 0.00056 to 0.0019, the most of 16 tried that pile up no residue. Over the last 20 of 200 more cycles the mean growth is 0.00072 with that haste, and 0.0004 without. It makes a bare adatom, which real growth may not need."}}, "RPBE": {"outcomes": {"50 to 650 °C": "no growth of ZrSi2"}, "°C": [100, 150, 200, 250, 300, 350, 400], "Zr in a cycle": [0, 0, 0, 0, 0, 0, 0], "Si in a cycle": [0, 0, 0, 0, 0, 0.011, 0.025], "Zr from the precursor alone, with no sink for its carbon": [0, 0, 0, 0, 0, 0, 0], "Zr from the precursor alone, if its residues can form solids, and its carbon graphite, with no barrier": [0, 0, 0, 0, 0, 0, 0], "still_changing_in_the_last_cycle": "450 °C", "C left in broken ligands by its first dose": [0, 0, 0, 0, 0, 0, 0], "at_400_°C_where_the_cycles_give_no_growth": {"left_on_each_nm2": {"Si*": 6.6}}}, "rev-vdW-DF2, if every adsorbate crowds every other": {"50 to 75 °C": "no growth of ZrSi2", "100 to 325 °C": "no growth of ZrSi2, with solid SiC favoured", "350 to 450 °C": "no growth of ZrSi2, with solid C favoured", "475 to 650 °C": "no growth of ZrSi2"}, "rev-vdW-DF2, if a metal atom can join or leave the film with one halogen, as at a kink": {"50 to 375 °C": "no growth of ZrSi2, with solid SiC favoured", "400 °C": "no growth of ZrSi2, with solid C favoured", "425 to 650 °C": "no growth of ZrSi2, with solid SiC favoured"}}, "one_simulated_cycle": {"about": "Cycle 100 of rev-vdW-DF2's simulation at 400 °C, on each nm². Only the largest amounts are given.", "doses": [{"dose": "ZrCp2Cl2", "gases_given_off_less_taken_up": {}, "left_after_its_purge": {"Si*": 16, "CCC*": 5.3}, "change_in_solids": {}}, {"dose": "Si2H6", "gases_given_off_less_taken_up": {}, "left_after_its_purge": {"Si*": 16, "CCC*": 5.3}, "change_in_solids": {}}]}, "simulated_window_up_to_400_°C": {"rev-vdW-DF2": "none", "r²SCAN+rVV10": "none", "optB88-vdW": "none", "RPBE": "none", "agreement": "No functional has one.", "rev-vdW-DF2, if every adsorbate crowds every other": "none", "rev-vdW-DF2, if a metal atom can join or leave the film with one halogen, as at a kink": "none"}}